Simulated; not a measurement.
{"formula": "ZrNiGa", "space_group": "P-62m", "property": "Bader charges", "method": {"name": "r²SCAN, with Bader's analysis of the density", "program": "our DFT code", "known_error": "In our tests on over 100 crystals, our DFT code's and VASP's mean charges of an element differed by 0.01 e in the median, and by about 0.3 e at most, in perchlorates, where our DFT code's match a calculation with all the electrons."}, "notes": ["Sites are numbered by element in the order of the structure's list, and are given only where an element's atoms differ by 0.05 e or more.", "A Bader charge is not an oxidation state: in a salt it's usually smaller, and in an alloy it also counts how the atoms share the space.", "Our own script averages the atoms' charges, and gives any maximum of the density on a bond between two like atoms of a non-metal or metalloid to those atoms.", "Electrons between the atoms, as in an electride, count as an atom's unless the density has a maximum there."], "structure": {"cell": {"a": 6.851, "c": 3.442}, "sites": [["Zr", "3f", 0.4032, 0, 0], ["Ni", "1a", 0, 0, 0], ["Ni", "2d", "1/3", "2/3", 0.5], ["Ga", "3g", 0.7416, 0, 0.5]], "relaxed_in": "r²SCAN", "starting_structure": "a calculated one from the Materials Project"}, "values": {"mean_charges_e": {"Zr": 1.56, "Ni": -1.18, "Ga": -0.38}, "charges_of_unlike_sites_e": {"Ni1": -0.92, "Ni2": -1.32}, "mean_basin_volumes_Å3": {"Zr": 13.9, "Ni": 16.4, "Ga": 16.4}}, "ground_state": {"method": "r²SCAN", "program": "our DFT code", "energy_above_hull_meV_per_atom": 0, "magnetic_order": "none"}, "run_times": {"this_property": ["Our DFT code, r²SCAN single point with Bader charges (9 atoms, 896 k-points): 69 s on 4 vCPUs (AMD EPYC)."]}}